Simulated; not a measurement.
{"formula": "V6PdGa", "space_group": "Pm-3", "property": "optical response and colour of a metal", "method": {"name": "r²SCAN", "program": "dft", "known_error": "In our tests on 21 metals, its reflectance near 633 nm missed the measured one by 4 percentage points in the median, but by 19 to 28 in copper, TiN and AuAl₂, and in an earlier test by 38 in VN."}, "notes": ["The spectrum is that of independent particles, without local fields or spin–orbit coupling. The free electrons' damping isn't calculated, but taken as 0.1 eV. The transitions between bands are smeared by 0.1 eV, and their lifetimes, which would smooth peaks and dips, are left out.", "A reflectance is a flat surface's at normal incidence, and the colour is that of its mirror reflection in daylight. They and ε are means over polarisations. The film is free-standing and has that mean ε, and the sunlight is AM1.5G. The sphere is far smaller than the wavelength, and a value for a range is a mean over photon energy.", "These are the figures of the magnetic order that is given, and can change much with that order. The plasma energy and colour can be far off if the moments are false. Its magnetic order, with its orbitals, has less symmetry than the structure, and so adds to any difference between polarisations. Domains, or warmth, would average that part out.", "The lowest plasmon is taken as the first energy at which ε₁ rises through zero with an ε₂ under 2, or under 5 if that zero is sharp. The strongest peak of energy loss can lie far higher. Over 8 eV ε₁ often grazes zero, so the plasmon can be many eV wide, and another zero could have counted. Its energy hasn't been tested against measurement.", "The remaining notes are on the crystal's structure and ground state.", "r²SCAN can give a metal moments that are too large, or that the real one lacks, and can choose the wrong order."], "caution": "The crystal's structure or ground state is in some doubt; see the notes after the results.", "structure": {"cell": {"a": 4.794}, "sites": [["V", "6f", 0.2494, 0, 0.5], ["Pd", "1a", 0, 0, 0], ["Ga", "1b", 0.5, 0.5, 0.5]], "relaxed_in": "r²SCAN", "starting_structure": "a calculated one, made by putting other elements into a structure from the Materials Project or the Crystallography Open Database and relaxing it with the learned potential PET-OMat"}, "values": {"unscreened_plasma_energy_of_free_electrons_eV": 2.23, "lowest_plasmon_eV": 17.77, "interband_onset_eV": null, "reflectance_percent": {"450 nm": 58, "550 nm": 64, "633 nm": 63, "650 nm": 64}, "permittivity_at_633_nm": {"ε1": -4.7, "ε2": 31}, "interband_ε2": {"0.5 eV": 96, "0.75 eV": 62, "1 eV": 56, "1.25 eV": 51, "1.5 eV": 45, "2 eV": 31, "3 eV": 18, "5 eV": 9.8}, "plasmonic_quality_−ε1/ε2_at_633_nm": 0.15, "colour_CIELAB": {"L*": 83, "a*": 0, "b*": 4, "C*": 4}, "sunlight_absorbed_by_an_opaque_piece_percent": 36, "daylight_through_a_10_nm_film_percent": 15, "width_of_hyperbolic_range_eV": null, "absorption_of_a_small_sphere_in_water_um2_per_um3": {"400 to 700 nm": 11, "700 to 1350 nm": 3.1}, "mean_interband_ε2_from_800_to_2500_nm": 59}, "ground_state": {"method": "r²SCAN", "program": "dft", "energy_above_hull_meV_per_atom": 21, "magnetic_order": "antiferromagnetic"}, "notes_on_the_results": {"notes": ["The free electrons' plasma energy is 2.23 eV (2.4 at 55° from a, 2.2 at 35° from a and 2.2 at 45° from b). The mean ε₁ first rises through zero at 0.66 eV, but with an ε₂ of 73 that is too damped to count as a plasmon. The lowest zero that is sharp, or has little loss, is the plasmon at 17.77 eV.", "The mean ε₂ of the transitions between bands is already over 1 at 0.3 eV, the lowest energy that is looked at, so no onset is given. A clear window, in which it stays under 1 just above the plasmon, is looked for only where the plasmon lies under 5 eV.", "At 633 nm, depending on the polarisation, the reflectance runs from 61 to 64%, a contrast of 3 points.", "The absorption of a small sphere of it in water has no strong, clear peak between 0.5 and 5 eV, but rises to 53 μm² per μm³ by 5 eV. The sphere's plasmon needs ε₁ near −3.5 and a small ε₂.", "From 0.41 eV to 0.77 eV, ε₁ is negative for one polarisation and positive for another, and that is the widest of several such stretches. But to count as hyperbolic it has to be larger in size than ε₂ in both, and no such range is 0.05 eV wide. Within that stretch it comes nearest at 0.52 eV, where ε is −25 + 93i at 55° from a and 5.4 + 96i at 36° from c.", "The order of its spins splits polarisations that the structure makes alike, so its contrast between polarisations and any hyperbolic range may owe something to that order, and aren't given as values.", "The remaining notes are on the crystal's structure and ground state.", "In its magnetic order, a distortion strains the crystal by up to 0.6% and shifts atoms by up to 0.01 Å, which is averaged out in the structure that is given."]}, "run_times": {"this_property": ["r²SCAN single point with independent-particle optics (8 atoms, 864 k-points, 70 empty bands, k·p interpolation between the k-points, spin-polarised): 43 min on 16 vCPUs (AMD EPYC)."]}}